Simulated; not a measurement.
{"step": "CHNH2* → CNH2* + H*", "face": "Ru(10-11)", "about": "Part of a network of reactions for the thermal atomic layer deposition of Ru on itself. The slab was cut from the crystal at rev-vdW-DF2's lattice (a = 2.711, c = 4.276 Å), and is 6.5 Å thick, with its lowest 50% of atoms held. In rev-vdW-DF2 its surface energy is 10% above that of the lowest face that was tried, (0001). In rev-vdW-DF2's tests of this slab with Cl, CO and an adatom, a finer k-mesh than the energies' moved an energy of adsorption by up to 0.02 eV (1.0%), a wider cell (where the site was the same) by 0.008 eV (0.4%), and more held layers by 0.09 eV (4.8%), where the percentages are of those energies' mean size.", "method": "Plane-wave PAW DFT in our DFT code. rev-vdW-DF2 made the structures and vibrations, from starts that learned potentials proposed, and r²SCAN+rVV10, optB88-vdW and RPBE are single points on those structures. optB88-vdW is close kin to rev-vdW-DF2, so their agreement shows little, and RPBE has no dispersion, so it binds large fragments too weakly. A star marks what is adsorbed. Each fragment is alone in its cell on a clean face, where a film that grows is crowded and rough. Energies are electronic, with no zero-point energy unless they say so. The slab is Ru56, with its lowest 28 atoms held, in a cell of 0.93 nm² by 22.5 Å, with a dipole correction. Its k-mesh is 2×2 shifted for structures and 3×3 for energies, which are extrapolated from a Gaussian smearing of 0.2 eV. Each energy had a search for lower electronic states. rev-vdW-DF2's also tested for a magnet, and the other methods have spin only where it found one. Wavenumbers are with the slab held still, so by the reduced mass the stretch of a bond to one of its atoms is too low, by up to about half where that atom is much the lighter. Reactants and products are each at their lowest found, and apart, from runs that aren't among those timed here. Atoms count as bonded within 1.22 times the sum of their covalent radii plus 0.1 Å, and hollows of different stacking aren't told apart.", "search": "The learned potential PET-MAD began 18 scans and 40 guesses with the bonds half made, and refined the lowest, which it also tried at 24 other places. Another learned potential climbed from 32 copies of the lowest tops. DFT tried 4 of the lowest paths, and a lower one may exist. Moves between sites and conformers are taken to be faster than the step. One calculator jumped between all these structures, which is the likely cause of any warning on its trajectory's energy.", "known_errors": ["Against 15 barriers of small molecules on Ru, Rh, Ir and NiAl, derived from measurements (three are those of functionals that match molecular beams, one of them RPBE), the mean absolute error was 0.41 eV (46% of the mean size) in rev-vdW-DF2, 0.50 (55%) in r²SCAN+rVV10, 0.35 (39%) in optB88-vdW and 0.16 (18%) in RPBE. On average rev-vdW-DF2 put the 7 from the gas 0.56 eV (77%) too low, the 5 splittings on the surface 0.29 eV (31%) too low and the 3 recombinations 0.28 eV (22%) too high. In rev-vdW-DF2, 29 differences between them of over 0.2 eV (0.87 on average) were 58% off, and 86% had the right sign. So rev-vdW-DF2 missed our pass mark (0.2 eV and 25%, with differences under 50% off and 85% right in sign). RPBE met it. Trends between faces are barely tested. No measured case had a halogen, a precursor or a large ligand, or was on Mo or a silicide.", "A random 162 steps were searched again on PET-MAD alone, about three times as hard and from another seed. In rev-vdW-DF2 its top was over 0.1 eV lower (about 14% of a typical barrier) in 24, and that much higher in 11. Only 10 of the lower ones were converged saddles that lead to the products, and those were at most 0.5 eV lower.", "As a test of the program alone, VASP made r²SCAN+rVV10 single points on the same structures for 1099 steps of smaller fragments without spin. Its barriers differed from our DFT code's by a mean 0.004 eV (0.6% of their mean size), and by at most 0.03."], "outcome": "The top is a saddle that was converged on DFT's forces, with a negative curvature along its mode. DFT relaxations from its two sides gave the structures before and after it. Those could stop at 0.05 eV/Å, so either may be a shelf and no true minimum.", "top_above_the_reactants_eV": {"rev-vdW-DF2": 0.4, "r²SCAN+rVV10": 0.34, "optB88-vdW": 0.49, "RPBE": 0.44, "range": "0.15 eV, 36% of their mean size (0.15 eV without RPBE)"}, "reaction_energy_eV": {"rev-vdW-DF2": -0.65, "r²SCAN+rVV10": -0.76, "optB88-vdW": -0.53, "RPBE": -0.56, "range": "0.23 eV, 37% of their mean size (0.23 eV without RPBE)", "signs": "agree"}, "rates": {"about": "By transition-state theory, at kT/h over the highest in free energy of the top and the two sides, with no tunnelling, diffusion or count of equivalent paths. Where two fragments meet, a constant is per site, and is to be multiplied by both coverages. The adsorbate's atoms vibrate harmonically on a rigid slab, with imaginary modes and those under 50 cm⁻¹ raised to that, which understates the entropy of what is loosely bound.", "°C": [200, 300, 400], "forward": {"rev-vdW-DF2_zero_point_change_to_the_top_eV": -0.15, "rev-vdW-DF2_prefactor_over_the_top_at_300_°C_per_s": "1.4e+13", "log10_rate_constant_per_s": {"rev-vdW-DF2": [10.3, 10.9, 11.3], "r²SCAN+rVV10": [11.0, 11.4, 11.8], "optB88-vdW": [9.5, 10.2, 10.7], "RPBE": [10.0, 10.6, 11.1], "range": [1.5, 1.2, 1.1], "range_without_RPBE": [1.5, 1.2, 1.1]}}, "backward": {"rev-vdW-DF2_zero_point_change_to_the_top_eV": 0.0, "rev-vdW-DF2_prefactor_over_the_top_at_300_°C_per_s": "7.6e+12", "log10_rate_constant_per_s": {"rev-vdW-DF2": [1.7, 3.7, 5.1], "r²SCAN+rVV10": [1.1, 3.2, 4.7], "optB88-vdW": [2.0, 4.0, 5.3], "RPBE": [2.2, 4.1, 5.4], "range": [1.1, 0.9, 0.7], "range_without_RPBE": [0.9, 0.8, 0.6]}}}, "in_rev-vdW-DF2": {"apart": {"CHNH2*": "C to 2 Ru; N to 1 Ru", "CNH2*": "C to 4 Ru; N to 1 Ru", "H*": "H to 3 Ru"}, "along_the_path": {"before": {"eV_against_the_top_on_the_structures_mesh": -0.38, "parting_C1–H2_Å": 1.1, "bonded": "C to 2 Ru; N to 1 Ru"}, "top": {"eV_against_the_top_on_the_structures_mesh": 0.0, "parting_C1–H2_Å": 1.49, "bonded": "C to 3 Ru; H to 1 Ru; N to 1 Ru"}, "after": {"eV_against_the_top_on_the_structures_mesh": -0.7, "parting_C1–H2_Å": 2.66, "bonded": "C to 3 Ru; H to 2 Ru; N to 1 Ru"}}, "at_the_top": {"bonds_to_the_slab_Å": {"C1–Ru(s)": [1.97, 2.04, 2.11], "H2–Ru(s)": [1.69], "N3–Ru(s)": [2.26]}, "own_bonds_Å": {"C1–N3": 1.4, "N3–H4": 1.02, "N3–H5": 1.02}, "bader_charge_e": -0.33, "bader_charges_e": {"C1": -0.05, "H2": -0.05, "N3": -1.06, "H4": 0.42, "H5": 0.41}, "work_function_eV": {"clean": 5.2, "with_it": 4.24}, "d_band_centre_of_the_bonded_atoms_when_clean_eV": -1.38, "largest_move_of_a_slab_atom_Å": 0.14, "wavenumbers_cm-1": "763i 174 194 328 411 465 562 605 696 1091 1167 1547 1771 3354 3471", "structure_Å": "C1 0.00 0.00 1.26; H2 -1.47 -0.08 1.49; N3 0.46 0.91 2.23; H4 1.29 0.63 2.77; H5 -0.21 1.49 2.73; Ru(s) -1.44 0.10 -0.19; Ru(s) 0.87 1.52 0.09; Ru(s) 0.82 -1.34 0.07"}}, "run_times": ["a search for a fragment's poses with the learned potential PET-MAD (61 atoms): 93 s on 16 vCPUs (AMD EPYC).", "a search for a step's saddles with the learned potential PET-MAD (61 atoms): 543 s on 16 vCPUs (AMD EPYC).", "rev-vdW-DF2 search for a saddle and its ends in our DFT code, with the learned potential PET-MAD choosing the steps, 2 runs (61 atoms): 243 to 510 s each on 16 vCPUs (AMD EPYC, Intel Xeon).", "rev-vdW-DF2 relaxation of a slab in our DFT code (56 atoms): 27 s on 16 vCPUs (AMD EPYC).", "rev-vdW-DF2 single point on a slab in our DFT code, with a search for lower electronic states, 3 runs (56 to 61 atoms): 19 to 346 s each on 16 vCPUs (AMD EPYC, Intel Xeon).", "r²SCAN+rVV10 single point on a slab in our DFT code, with a search for lower electronic states, 2 runs (56 to 61 atoms): 114 to 134 s each on 16 vCPUs (AMD EPYC).", "optB88-vdW single point on a slab in our DFT code, with a search for lower electronic states, 2 runs (56 to 61 atoms): 31 to 45 s each on 16 vCPUs (AMD EPYC).", "RPBE single point on a slab in our DFT code, with a search for lower electronic states, 2 runs (56 to 61 atoms): 29 to 65 s each on 16 vCPUs (AMD EPYC, Intel Xeon).", "searches for saddles and their ends with a learned potential, and not DFT (61 atoms): 35 s on one shared H100.", "rev-vdW-DF2 force constants of an adsorbate by finite differences in our DFT code (61 atoms): 372 s on 16 vCPUs (Intel Xeon)."]}